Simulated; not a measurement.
{"formula": "Na2Li(NH2)3", "space_group": "P4_2/m", "property": "point defect", "of": {"defect": "V on Li's site"}, "method": {"name": "r²SCAN supercell at one k-point, searched from several starting structures in PBEsol, relaxed in VASP, given its energies by single points in our DFT code, corrected for its size, and set against HSE06's band edges", "program": "VASP 6.6.1 for the supercells' structures, with our DFT code for their energies, our DFT code for the band edges and the permittivity, and pydefect 0.10.1 for the correction", "known_error": "Twenty-nine levels of Ti to Cu, nearly all in tetrahedral semiconductors, were 0.2 eV from measured ones on average, but both in gaps of over 3.5 eV were 0.8 too high; formation energies were 0.5 eV off for Schottky and Frenkel pairs, nearly all in halides, and a like calculation of neutral oxygen vacancies was 0.8 eV off. All those tests but the oxygen vacancies' had VASP's energies for the supercells, and not our DFT code's. The cells weren't relaxed again in our DFT code, which would usually change the energies only slightly. A capture's relaxation and emission peak are more sensitive to that."}, "notes": ["Charges from +4 to 0 were calculated, in a supercell of 96 atoms whose images lie 8.8 Å apart. There, at one mean-value k-point, away from Γ, VASP relaxed 30 defect structures with PBEsol, and then, with r²SCAN, the best at each charge that the defect held. A relaxation stops, often at its first step in the second functional, once it is predicted to gain under 4 meV more in the first or 8 meV in the second, and that gain is counted. One that runs out of steps may have up to 50 meV left. The size correction (after Kumagai and Oba) uses a static permittivity of 14.7 to 16.1 by axis.", "The remaining notes are on the crystal's structure and ground state.", "The gap in r²SCAN is typically 20 to 30% too narrow, by our tests."], "caution": "Some of these results are doubtful; see the notes after them.", "structure": {"cell": {"a": 6.2, "c": 10.866}, "sites": [["Na", "2a", 0, 0, 0], ["Na", "2f", 0.5, 0.5, 0.25], ["Na", "4i", 0, 0.5, 0.1425], ["Li", "4j", 0.3578, 0.3473, 0], ["N", "4j", 0.2742, 0.6607, 0], ["N", "8k", 0.2015, 0.7236, 0.3389], ["H", "8k", 0.0557, 0.6554, 0.3586], ["H", "8k", 0.1652, 0.1627, 0.2266], ["H", "8k", 0.2432, 0.3082, 0.4263]], "relaxed_in": "r²SCAN", "starting_structure": "a calculated one from the Materials Project"}, "values": {"host_band_gap_eV": 3.99, "stable_charges": [3, 2, 1, 0], "further_charges_may_be_stable": true, "transition_levels": [{"charges": "+3/+2", "above_valence_band_eV": 0.81, "below_conduction_band_eV": 3.18}, {"charges": "+2/+1", "above_valence_band_eV": 2.71, "below_conduction_band_eV": 1.28}, {"charges": "+1/0", "above_valence_band_eV": 3.81, "below_conduction_band_eV": 0.18}], "formation_energy_with_fermi_level_at_valence_band_top_eV": {"+4": -3.03, "+3": -3.69, "+2": -2.88, "+1": -0.17, "0": 3.64}, "formation_energy_with_fermi_level_in_mid_gap_eV": 1.11, "growth_for_these_energies": {"chemical_potentials_from_elements_at_0_K_eV": {"V": -1.69, "Li": -1.01}, "in_equilibrium_with": ["solid NH₃ from the Materials Project", "solid NaH from the Materials Project", "solid VN from the Materials Project", "solid LiNH₂ from the Materials Project"]}, "unpaired_electrons": {"+3": 1, "+2": 2, "+1": 3, "0": 4}, "capture_of_a_carrier": {"charge_before": 1, "captures": "hole", "zero_phonon_line_eV": 2.71, "relaxation_energy_eV": 1.39, "mean_phonon_energy_meV": 55, "huang_rhys_factor": 25.3, "classical_barrier_to_nonradiative_capture_eV": 0.31, "emission_peak_if_radiative_eV": 1.32, "emission_width_at_300_K_eV": 0.73}}, "ground_state": {"method": "r²SCAN", "program": "our DFT code", "energy_above_hull_meV_per_atom": 0, "magnetic_order": "none"}, "notes_on_the_results": {"notes": ["Aligned by the mean electrostatic potential, HSE06's valence-band top lies 0.65 eV below r²SCAN's, and its conduction-band bottom 0.21 eV above r²SCAN's, whose gap is 3.13 eV with the supercell's settings. Unless it is said below, a deep level stays put while those edges move, so its depth changes by that edge's shift.", "The formation energies and levels are from single points in our DFT code with r²SCAN, at the same k-point, on the structures that VASP relaxed: the perfect cell's and the defect's at charges of +4, +3, +2, +1 and 0. The elements' energies are our DFT code's too, as the chemical potentials are. The structures, the spins, the orbitals that decide which states count and the relaxation that follows a capture are VASP's. So are r²SCAN's own gap and band edges above, and the energy by which the perfect crystal traps a carrier, which therefore compares only roughly with the energies here.", "At a charge of +3, with one unpaired electron and 83% of the atoms' spin on one V, it has 4 N at 1.87 to 1.91 Å and 2 H at 2.48 Å, where Li had 4 N at 2.01 to 2.28 Å and 4 H at 2.31 to 2.37 Å (of which 2 H are now 2.56 Å away). At a charge of +2, with two unpaired electrons and 94% of the atoms' spin on one V, it has 4 N at 1.95 to 2.03 Å and 2 H at 2.48 Å, where Li had 4 N at 2.01 to 2.28 Å and 4 H at 2.31 to 2.37 Å (of which 2 H are now 2.56 Å away). At a charge of +1, with three unpaired electrons and 95% of the atoms' spin on one V, it has 4 N at 2.03 to 2.14 Å and 2 H at 2.51 to 2.54 Å, where Li had 4 N at 2.01 to 2.28 Å and 4 H at 2.31 to 2.37 Å (of which 2 H are now 2.63 to 2.68 Å away), and lies 0.3 Å off the site, and 2 H atoms have moved 0.8 Å off their sites. At a charge of 0, with four unpaired electrons and 90% of the atoms' spin on one V, it has 4 N at 2.01 to 2.27 Å and 3 H at 2.34 to 2.49 Å, where Li had 4 N at 2.01 to 2.28 Å and 4 H at 2.31 to 2.37 Å (of which 1 H is now 2.65 Å away), and lies 0.4 Å off the site, and 2 H atoms have moved 0.7 Å off their sites.", "By these energies the crystal can't form from H₂ and N₂ at 1000 K and 1 bar (−0.71 eV for H and −1.03 eV for N), so the growth that needs the least of those gases is taken, whether or not it is the best.", "At a charge of +1 the defect can capture a hole from the valence-band top, which frees 2.71 eV. The atoms then move, by 3.3 amu^½ Å in mass-weighted distance, and give 1.39 eV to phonons, so the emission peaks at 1.32 eV. Of that relaxation, 0.50 eV is the correction for the cell's size, mostly for the ions' polarisation beyond it. The motion and its forces are only those within the cell. By the forces that set off that motion, the phonons' mean energy is 55 meV, and so the Huang–Rhys factor is 25. That makes the band 0.65 eV wide at half its height in the cold, and 0.73 eV at 300 K. The two states' parabolas cross 0.31 eV up, which is the classical barrier to capture without light. Any error in HSE06's gap passes into these energies. Stiff modes rule the phonons' mean energy, so the Huang–Rhys factor is a lower bound. This isn't the light of a transition within V's own d or f shells, which wasn't calculated. The hole is taken from its band's edge, though by this method it first traps itself in this crystal, by 0.92 eV, which would lower the zero-phonon line by as much. In our tests in GaN, this method's emission peaks were 0.15 to 0.9 eV too low.", "Where V has a partly filled d or f shell, its levels are less sure, since r²SCAN misplaces such a shell. At a charge of +4 a state with two unpaired electrons lay lowest in PBEsol, but had some of its charge in a band. So the one that was kept, with no unpaired electrons, may be an excited state, and that charge more stable than it seems. No run was made at a negative charge, since the search stops where PBEsol shows no level of the defect's own for more electrons, so such a state isn't ruled out.", "With the Fermi level less than 1.44 eV above the valence-band top its energy is below zero, so it would form until it had pushed the Fermi level back.", "The size correction reaches 2.9 eV, so the energy at a charge of +4 and +3 is less sure. By this method, the last hole at a charge of +3 is bound hardly more deeply, if at all, than one that traps itself in the perfect crystal, which gains 0.92 eV with its self-interaction avoided. So it may belong or pass to the host, and that charge may not be stable. Only the nearest neighbours are listed, so longer bonds may be left out. HSE06 often makes so wide a gap too narrow, by a few tenths of an eV or, in the widest, by over 2 eV, so levels may lie further from one edge or both than is given, and one just inside the true gap may be missed. The edges' error also passes into the formation energies of charged states, and of those with a shallow or localised carrier."]}, "run_times": {"this_property": ["Our DFT code, r²SCAN single point (48 atoms, 36 k-points): 14 s on 4 vCPUs (Intel Xeon).", "Our DFT code, HSE06 single point with band energies (48 atoms, 18 k-points, bands at 1 k-point): 89 s on 16 vCPUs (Intel Xeon).", "Our DFT code, r²SCAN single point with band energies (48 atoms, 75 k-points, bands at 4 k-points): 7 s on 16 vCPUs (Intel Xeon).", "Our DFT code, r²SCAN DFPT Γ-point phonons, permittivity and Born charges with their ground state (48 atoms, 36 k-points, further k-points of its own for the field's response): 76 s on 16 vCPUs (AMD EPYC).", "pydefect, finite-size charge corrections, 29 runs: 2 to 4 s each on 4 vCPUs, summing to 75 s.", "Our DFT code, r²SCAN single point, 6 runs (96 atoms, 1 k-point): from 18 s (spin-polarised, charged cell) to 65 s (spin-polarised) on 4 vCPUs (Intel Xeon), summing to 3.4 min.", "Its runs, timed or not, include those on the perfect crystal, and any on an element, but not those behind its hull of competing phases."]}}